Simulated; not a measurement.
{"formula": "Er2O2(CN2)", "space_group": "P-3m1", "property": "electric field gradients and quadrupole couplings", "method": {"name": "r²SCAN", "program": "our DFT code", "known_error": "In our tests on 74 crystals, 83 quadrupole couplings of various elements lay typically 10% from the measured ones, and within 25% four times in five, though small ones can be far off."}, "notes": ["The gradients are for atoms at rest. Vzz is the tensor's principal value of largest size. A coupling is the size of eQVzz/h, for the isotope's tabulated quadrupole moment Q (Stone, IAEA, INDC(NDS)-0833, 2021).", "Any hyperfine field from the 4f moments of Er is left out.", "The remaining notes are on the crystal's structure and ground state.", "Er is calculated as trivalent, with its 4f electrons held in the core, so their moment and levels are left out. Its PAW file is pslibrary's, regenerated with an added f projector that was set by agreement with VASP.", "The gap in r²SCAN is usually too narrow, but the 4f levels that are left out, above all Pr's and Tb's, can really lie inside a wide gap, and make the real one narrower still."], "structure": {"cell": {"a": 3.656, "c": 8.11}, "sites": [["Er", "2d", "1/3", "2/3", 0.3237], ["C", "1a", 0, 0, 0], ["O", "2d", "1/3", "2/3", 0.6025], ["N", "2c", 0, 0, 0.1512]], "relaxed_in": "r²SCAN", "starting_structure": "a calculated one from the Materials Project"}, "values": {"sites": {"Er": {"Vzz_1e21_V_per_m2": null}, "C": {"Vzz_1e21_V_per_m2": -4.24, "asymmetry": 0.0}, "O": {"Vzz_1e21_V_per_m2": -0.73, "asymmetry": 0.0, "isotope": "17O", "quadrupole_coupling_size_MHz": 0.45, "highest_NQR_line_MHz": 0.135}, "N": {"Vzz_1e21_V_per_m2": 1.55, "asymmetry": 0.0, "Vzz_axis": "along c (towards a neighbouring C)", "isotope": "14N", "quadrupole_coupling_size_MHz": 0.765, "highest_NQR_line_MHz": 0.573}}}, "ground_state": {"method": "r²SCAN", "program": "our DFT code", "energy_above_hull_meV_per_atom": 0, "magnetic_order_without_4f_moments": "none"}, "notes_on_the_results": {"notes": ["In 10²¹ V/m², Vzz comes out as +12.7 (asymmetry 0.00) at Er. That isn't given as a value, since the 4f electrons are frozen as a round shell, which leaves out their own gradient.", "By Löwdin's projections, N's p orbital along the axis of Vzz holds 1.33 electrons, and the two across it 1.41 each on average. These counts move charge from anions to cations, so they compare only between sites with like neighbours, and to about 0.03 electron. In our tests an imbalance of under 0.2 electron followed the gradient poorly.", "The remaining notes are on the crystal's structure and ground state.", "An estimate puts this formula's other structure higher. It rests on a stored DFT result in VASP's r²SCAN, shifted by a fit to the scale of our DFT code's r²SCAN. Only the shift depends on a structure that a learned potential relaxed."]}, "run_times": {"this_property": ["Our DFT code, r²SCAN single point with electric field gradients (7 atoms, 500 k-points): 5 s on 4 vCPUs (AMD EPYC).", "Our DFT code, r²SCAN single point (7 atoms, 500 k-points): 7 s on 4 vCPUs (AMD EPYC).", "Together these used 48 vCPU-seconds."]}}